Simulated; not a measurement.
{"formula": "TlBiTe2", "space_group": "R-3m", "property": "point defect", "of": {"defect": "Te vacancy"}, "method": {"name": "DD-RSH-CAM supercell at one k-point, with the atoms held where r²SCAN+rVV10 left them after a search in PBEsol, and corrected for its size", "program": "VASP 6.6.1, with our DFT code for the band gap and the permittivities, our DFT code for the step to the valence-band top, and pydefect 0.10.1 for the correction", "known_error": "Seven anion vacancies' levels were 0.2 eV from measured ones on average. Any check of this hybrid's levels against measurement, here or in the notes, used r²SCAN's step from the supercell's highest filled level to the valence-band top. None was repeated with the hybrid's own step, which is used here. That step is calculated in our DFT code, and is taken to be the same in VASP."}, "notes": ["Charges from +2 to −4 were calculated, in a supercell of 48 atoms whose images lie 12.2 Å apart. There, at one mean-value k-point, away from Γ, VASP relaxed 22 defect structures with PBEsol, and then, with r²SCAN+rVV10, the best at each charge that the defect held. A relaxation stops, often at its first step in the second functional, once it is predicted to gain under 4 meV more in the first or 8 meV in the second, and that gain is counted. One that runs out of steps may have up to 50 meV left. The size correction (after Kumagai and Oba) uses a static permittivity of 65 to 114 by axis.", "The remaining notes are on the crystal's structure and ground state.", "Without spin–orbit coupling, the gap in r²SCAN+rVV10 of a compound of Pb, Bi or Po can be far wider than the real one, as it is in PbTe and Bi₂Te₃.", "With spin–orbit coupling a gap in r²SCAN+rVV10 is usually too narrow, so it needn't be nearer the real one than the gap without."], "caution": "Some of these results are doubtful; see the notes after them.", "values": {"host_band_gap_eV": 0.49, "stable_charges": [2, 0, -2], "further_charges_may_be_stable": true, "transition_levels": [{"charges": "+2/0", "above_valence_band_eV": 0.39, "below_conduction_band_eV": 0.1}, {"charges": "0/-2", "above_valence_band_eV": 0.45, "below_conduction_band_eV": 0.04}]}, "structure": {"cell": {"a": 4.522, "c": 23.504}, "sites": [["Tl", "3a", 0, 0, 0], ["Bi", "3b", 0, 0, 0.5], ["Te", "6c", 0, 0, 0.242]], "relaxed_in": "r²SCAN+rVV10", "starting_structure": "a calculated one from the Materials Project"}, "ground_state": {"method": "r²SCAN+rVV10", "program": "our DFT code", "energy_above_hull_meV_per_atom": 0, "magnetic_order": "none"}, "notes_on_the_results": {"notes": ["VASP then ran DD-RSH-CAM on seven of the defect's structures and on the perfect cell, with the atoms held. Those are the states that were stable in r²SCAN or might become so, and the hybrid hasn't tested any other charge. The valence-band top is the perfect cell's highest level, moved by DD-RSH-CAM's own step from its k-point to the true top, and the gap of 0.5 eV is DD-RSH-CAM's by our DFT code. Spin–orbit coupling is left out, and may narrow that gap by up to about 1 eV. The step from the perfect cell's highest filled level to the valence-band top is 0.38 eV, by two DD-RSH-CAM runs in our DFT code on r²SCAN+rVV10's structures: the perfect supercell at its one k-point, and the crystal's own cell on a k-mesh. Having only one k-point shifts that level, usually downwards through the exact exchange, and counting the step from it cancels that error. DD-RSH-CAM's share of exact exchange falls from 100% at short range to 4% at long range, which is the inverse of the crystal's electronic permittivity, and is half way between at 0.4 Å.", "The study in r²SCAN has these doubts. A charge more negative than −2 would be unusual for this defect, and isn't counted. Whether a charge more negative than −2 is stable isn't known, since that turns on an energy that this method can't give. The hybrid ran only on its structures, so a level beside a charge of −4 isn't settled here either.", "As the Fermi level rises through the gap, the defect's charge seems to go from +2 to 0, then −2, then −4. (+2/0) lies 0.39 eV above the valence-band top and 0.10 eV below the conduction-band bottom. It takes more than one electron at once, but there the charge +1 lies 0.09 eV higher by a hydrogen-like estimate, so near that a negative U isn't shown. (0/−2) lies 0.45 eV above the valence-band top and 0.04 eV below the conduction-band bottom. It takes more than one electron at once (negative U), and there the charge −1 lies 0.25 eV higher. (−2/−4) isn't settled, and came out 0.46 eV above the valence-band top and 0.03 eV below the conduction-band bottom. It takes more than one electron at once, but there the charge −3 lies 0.06 eV higher, so near that a negative U isn't shown.", "Counting from the valence-band top, the study from r²SCAN+rVV10's energies, in HSE06's gap of 0.7 eV, has (+2/0) at 0.43 eV; (0/−2) at 0.52 eV; (−2/−4) at 0.54 eV. That puts (+2/0) 0.24 eV, (0/−2) 0.14 eV and (−2/−4) 0.13 eV below HSE06's conduction-band bottom. Not all of that study's levels are settled.", "At a charge of +2, its 3 nearest Bi (at first 3.15 Å away) move about 0.2 Å outwards, and its 3 nearest Tl (at first 3.38 Å away) move about 0.05 Å inwards. At a charge of 0, its 3 nearest Bi (at first 3.15 Å away) move about 0.25 Å inwards, and its 3 nearest Tl (at first 3.38 Å away) move by under 0.05 Å on average. At a charge of −2, one Bi atom nearby moves 2.0 Å towards the site, and then has 1 Te at 2.99 Å, 2 Bi at 3.12 to 3.17 Å and 1 Tl at 3.43 Å. At a charge of −4, one Bi atom nearby moves 2.5 Å, into the empty site, and then has 2 Bi at 3.05 to 3.10 Å and 3 Tl at 3.31 to 3.39 Å.", "That near the conduction-band bottom, and at so high a charge, (0/−2) and (−2/−4) may not lie in the gap at all, given the error of the correction for the cell's size. At a charge of −4 the defect has more electrons than its kind usually holds. The extra electrons may be trapped on the host's atoms beside it, and no run shows whether they would be lower if trapped far away.", "At a charge of −4 it has in effect become Bi on Te's site beside a vacancy of Bi. No barrier to that change was calculated, so a plain vacancy may persist, with other levels. Only the nearest neighbours are listed, so longer bonds may be left out."]}, "run_times": {"this_property": ["Our DFT code, r²SCAN DFPT permittivity and Born charges with their ground state (4 atoms, 256 k-points, further k-points of its own for the field's response): 40 s on 16 vCPUs (Intel Xeon).", "Our DFT code, RPA@r²SCAN dielectric matrix at one q-point with its ground state (4 atoms, 4 k-points, 1,246 empty bands, 150 eV screening cutoff): 7 s on 16 vCPUs (AMD EPYC).", "Our DFT code, DD-RSH-CAM single point (4 atoms, 108 k-points): 13 s on 16 vCPUs (AMD EPYC).", "Our DFT code, DD-RSH-CAM's screened stand-in single point with band energies (4 atoms, 108 k-points, bands at 2 k-points): 20 s on 16 vCPUs (AMD EPYC).", "Our DFT code, r²SCAN single point, 2 runs (4 atoms): 7 s (64 k-points) and 10 s (256 k-points) on 4 vCPUs (AMD EPYC).", "Our DFT code, r²SCAN single point with band energies, 3 runs (4 atoms, 196 k-points): from 5 s (bands at 11 k-points) to 15 s (bands at 98 k-points) on 4 vCPUs (AMD EPYC), summing to 27 s.", "Our DFT code, HSE06 single point with band energies (4 atoms, 108 k-points, bands at 2 k-points): 33 s on 16 vCPUs (AMD EPYC).", "Our DFT code, r²SCAN single point with band energies (4 atoms, 196 k-points, bands at 4 k-points): 8 s on 4 vCPUs (Intel Xeon 6975P-C).", "Our DFT code, r²SCAN DFPT Γ-point phonons, permittivity and Born charges with their ground state (4 atoms, 256 k-points, further k-points of its own for the field's response): 3.3 min on 4 vCPUs (Intel Xeon Platinum 8175M).", "pydefect, finite-size charge corrections, 30 runs: 2 to 3 s each on 4 vCPUs, summing to 73 s.", "Our DFT code, DD-RSH-CAM single point of the perfect supercell for the step to the valence-band top (48 atoms, 1 k-point): 16 s on 16 vCPUs (Intel Xeon).", "Our DFT code, DD-RSH-CAM single point with band edges for the step to the valence-band top (4 atoms, 196 k-points): 9 s on 16 vCPUs (Intel Xeon).", "Its runs, timed or not, include those on the perfect crystal, and the semilocal search for the defect's structures."]}}